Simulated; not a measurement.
{"formula": "YAl3Ge3", "space_group": "R-3", "property": "electric field gradients and quadrupole couplings", "method": {"name": "r²SCAN", "program": "dft", "known_error": "In our tests on 74 crystals, 83 quadrupole couplings of various elements lay typically 10% from the measured ones, and within 25% four times in five, though small ones can be far off."}, "notes": ["The gradients are for atoms at rest. Vzz is the tensor's principal value of largest size. A coupling is the size of eQVzz/h, for the isotope's tabulated quadrupole moment Q (Stone, IAEA, INDC(NDS)-0833, 2021)."], "caution": "Some of these results are doubtful; see the notes after them.", "structure": {"cell": {"a": 7.178, "c": 20.604}, "sites": [["Y", "6c", 0, 0, 0.1662], ["Al", "18f", 0.0027, 0.3339, 0.6224], ["Ge", "18f", 0.0016, 0.3314, 0.4169]], "relaxed_in": "r²SCAN", "starting_structure": "a calculated one from the Alexandria database"}, "values": {"sites": {"Y": {"Vzz_1e21_V_per_m2": 0.52, "asymmetry": 0.0}, "Al": {"Vzz_1e21_V_per_m2": -0.38, "asymmetry": 0.86, "Vzz_axis": "at 54° to its shortest bond (to Ge)", "isotope": "27Al", "quadrupole_coupling_size_MHz": 1.36, "highest_NQR_line_MHz": 0.367}, "Ge": {"Vzz_1e21_V_per_m2": 4.6, "asymmetry": 0.79, "isotope": "73Ge", "quadrupole_coupling_size_MHz": 21.8, "highest_NQR_line_MHz": 3.44}}}, "ground_state": {"method": "r²SCAN", "program": "dft", "energy_above_hull_meV_per_atom": 0, "magnetic_order": "none"}, "notes_on_the_results": {"notes": ["By Löwdin's projections, Al's p orbital along the axis of Vzz holds 0.63 electrons, and the two across it 0.62 each on average. These counts move charge from anions to cations, so they compare only between sites with like neighbours, and to about 0.03 electron. In our tests an imbalance of under 0.2 electron followed the gradient poorly.", "At Y and Ge, a coarser mesh of k-points may change the gradient by up to a quarter, or by 0.04 × 10²¹ V/m² where it is small.", "Where the asymmetry is near 1, Vzz's sign and axis say little."]}, "run_times": {"this_property": ["r²SCAN single point with electric field gradients, 2 runs (14 atoms): 11 s (7×7×7 k-mesh) and 13 s (9×9×9 k-mesh) on 16 vCPUs (AMD EPYC).", "r²SCAN single point (14 atoms, 7×7×7 k-mesh): 13 s on 16 vCPUs (AMD EPYC).", "Together these used 9.9 vCPU-minutes."]}}